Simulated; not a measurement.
{"property": "binding of a point defect to a dislocation", "host": "BAs", "host_structure": "zinc-blende", "dislocation": "90° Shockley partial", "burgers_vector": "1/6⟨112⟩, 1.95 Å long", "line": "⟨110⟩", "glide_plane": "{111}", "core": "As core", "form": "glide set, with the double-period reconstruction", "defect": "S in place of As", "series": ["Substitutes for As, and its vacancy, at the 90° Shockley partial (As core; double period) in BAs, by defect", "S in place of As at the dislocations of BAs, by dislocation"], "definition": "The defect's energy in the perfect crystal less that at its best place found at the core, each over the same cell without it, so that a positive value means attraction. The defect is defined by the atoms added and removed, and may take any shape. The main value has the Fermi level 15% of the way up each method's own gap, which is about as near to the middle as the clean cores stay neutral in both r²SCAN and HSE06, and on each side the charge that HSE06 makes stable there, among those found. The cores' own bands keep their filling.", "cell": "A periodic cell of 576 atoms, 13.5 Å long along the line, has two straight dislocations of opposite sign, joined by a ribbon of intrinsic stacking fault. Each lies 17 Å from the nearest other, and the cell was strained to cancel its mean stress, except along the line. The two cores are chemically unlike, and can carry opposite charges, which shifts each one's electrostatic potential. One dislocation takes the defect.", "method": "Plane-wave PAW DFT in our DFT code, at 0 K, with no vibrations or spin–orbit coupling. Every run has a cutoff of 330 eV (the middle of its fade, and below the program's default for many elements), with our DFT code's larger frozen core for As, and Gaussian smearing of 0.01 eV. r²SCAN relaxed the structures, at its own lattice. The values in HSE06 and a dielectric-dependent r²SCAN hybrid (10.7% exact exchange, which is 1/ε∞ in r²SCAN) are single points on those. Each supercell's energy follows our DFT code's search for lower electronic states, magnetic ones included. The reference is a perfect supercell of 576 atoms with the same length along the line. Forces are under 0.02 eV/Å, at the k-point (¼, ¼, ¼). Charged cells have Kumagai and Oba's correction, with r²SCAN's static permittivity (a mean of 9.4), and the two cells are aligned by the potential at the atoms farthest from the cores. A charge counts only where our own test finds its carriers bound to the defect, and not spread through the cell or along a core. A carrier that only a hybrid's own relaxation would trap is missed.", "search": "At the core the learned potential PET-MAD made 64 relaxations, from unlike sites and from random leaps. At each charge of the main search another learned potential relaxed 44 starts. DFT relaxed 43 structures: the lowest of those and some sites picked for their strain or bonding, and at other charges its own lowest and some with a bond opened, and some in or beside the form in which the clean core traps a pair of carriers. The perfect crystal was searched likewise, with 4 in DFT.", "known_errors": "This kind of calculation missed its small check against measurements. In Si, r²SCAN binds neutral O 44% and neutral B 90% more strongly than measured, and neutral Au 53% more weakly, though measurements average over sites. A weaker check of sites, mostly against images of nitride alloys, passed with 9 of 10: in eight cases in GaN, AlN and diamond (four from one experiment) r²SCAN puts the solute on the observed side of the core, as its size alone would, and in GaN it picks the dislocation that gathers more Al, but not the one that gathers more Mg. Binding energies in other hosts, and the charge levels, are unchecked. In 15 repeats, a cell with 1.8 times the atoms changed r²SCAN's binding by 0.025 eV (3%) on average, and by up to 0.08 eV (20%) for a charged dopant in GaAs. In 5, a longer line changed it by 0.016 eV (1%) on average. In 29 random cases, two searches from different seeds, one twice as wide and neither with exchanges of atoms, gave main values within 0.05 eV in 25. For a vacancy and an interstitial in SiC they differed by 0.6 and 0.7 eV (19 and 66%). In 6 cases the energy at some charge differed by over 0.1 eV, so the other charges and the levels are less sure. On 67 bindings in 14 semiconductors, r²SCAN in VASP differed by 0.024 eV (2%) on average, and at most by 0.18 eV (43%), for Cu in InP. That leaves out five in which VASP ended in another spin state, and those in which it gave no value. In 58 tests of r²SCAN, PBEsol and RPBE on small cells, these settings gave forces within 0.5% of those at 600 eV with the default cores.", "doubts": ["A charged defect's binding here includes the electrostatic potential of a charged line, which depends on the distance to the other core, and in a real crystal on its screening.", "Some of these results are doubtful; see the notes after them."], "charge": {"at_the_core": -1, "in_the_perfect_crystal": 1}, "binding_energy_eV": {"r²SCAN": 1.59, "HSE06": 1.05, "dielectric-dependent r²SCAN hybrid": 1.2}, "agreement": "All find attraction. They span 0.54 eV, or 42% of their mean size.", "by_charge": {"+1": {"r²SCAN at the core": "4 B at 1.95–2.01 Å, 0.0 μB, and metastable, as freeing carriers to a band gains 1.13 eV", "r²SCAN in the perfect crystal": "4 B at 2.03 Å, 0.0 μB"}, "0": {"r²SCAN at the core": "4 B at 1.96–2.00 Å, 1.0 μB, and metastable, as freeing carriers to a band gains 1.32 eV", "r²SCAN in the perfect crystal": "leaves electrons in a band"}, "−1": {"r²SCAN at the core": "3 B at 1.95 Å, 0.0 μB", "r²SCAN in the perfect crystal": "leaves electrons in a band"}, "−2": {"r²SCAN at the core": "3 B at 1.95 Å, 1.0 μB, but not stable while the clean core is neutral, so the core itself may hold these carriers", "r²SCAN in the perfect crystal": "not calculated"}, "−3": {"r²SCAN at the core": "3 B at 1.95–1.96 Å, 0.0 μB, but not stable while the clean core is neutral, so the core itself may hold these carriers", "r²SCAN in the perfect crystal": "not calculated"}}, "charge_levels": {"about": "Transitions between the charges that count, in eV above the perfect crystal's valence edge, so with no shallow, hydrogen-like ones. HSE06 has only the charges that r²SCAN makes stable, or nearly so, in or near its gap, at the core or in the crystal. The core's are given only within the window in which the clean core stays neutral, as judged by the clean array's bands and by opening a bond to trap two carriers. Here it's narrowed by a deeper trap, which separate runs found by relaxing a guest's charged form without the guest.", "r²SCAN": {"crystal's_gap": 1.4, "in_the_perfect_crystal": "none found", "window": [0.11, 0.23], "at_the_core": "none found", "binding_eV_with_the_Fermi_level_at_the_window's_ends": [1.39, 1.63]}, "HSE06": {"crystal's_gap": 1.84, "in_the_perfect_crystal": "none found", "window": [0.13, 0.6], "at_the_core": "none found", "binding_eV_with_the_Fermi_level_at_the_window's_ends": [0.76, 1.7]}}, "by_place": {"about": "r²SCAN's binding at each unlike place that it relaxed, with the charge +1 there and in the perfect crystal. It leaves out 5 where the defect didn't hold that charge or the other dislocation changed, which may be lower.", "columns": ["x from the core's middle (Å)", "y", "the clean site's volume (% over the crystal's)", "nearest atoms", "binding (eV)"], "rows": [[-1.7, -3.6, -6.0, "4 B at 1.95–2.01 Å", 0.04], [-7.7, 7.6, 0.3, "4 B at 2.03–2.04 Å", -0.01, "between the dislocations"]]}, "structures_in_r²SCAN": {"about": "Of the main states. Atoms are given in Å from the guest, with z along the line, and at the core y normal to {111}. The crystal's nearest neighbours are 2.07 Å apart. A Löwdin charge depends on its basis, and suits only a comparison of the two places.", "clean_core": {"period_ang": 6.77, "in_6.77_ang_of_line": {"rings_of_3_4_5_or_7_atoms": {"5": 4, "7": 8}, "atoms_without_their_four_usual_neighbours": {"As bonded to 1 As and 3 B": 4}}, "shortest_and_longest_bonds_ang": {"B–As": [2.02, 2.24], "As–As": [2.54, 2.55]}, "least_and_greatest_bond_angle_deg": [94, 134]}, "at_the_core": {"ang_from_the_core's_middle": 1.0, "side": "the extra half-plane's (compressed)", "clean_site's_Voronoi_volume_percent_over_the_crystal's": 9.6, "clean_site's_neighbours": {"As": 1, "B": 3}, "electron's_potential_energy_at_the_clean_site_over_the_far_atoms'_eV": -0.85, "nearest_atoms": "3 B at 1.95 Å", "ang_off_its_site": 0.55, "host_atoms_that_moved_over_0.3_bonds": 4, "Lowdin_charge_e": 0.38, "moment_added_to_the_cell_muB": 0.0, "charge_correction_eV": 0.09, "atoms": ["S 0.00 0.00 0.00", "B -0.13 -1.94 0.06", "B -0.78 0.79 1.60", "B -0.78 0.77 -1.62", "As 2.50 0.04 -1.61", "As 2.50 0.01 1.95", "As 0.21 -0.02 3.18", "As -2.76 0.17 -1.59", "As 0.81 -2.69 -1.61", "As -2.74 0.17 1.78", "As -0.32 2.85 -1.59", "As -2.05 -2.62 0.09", "As 0.80 -2.72 1.75", "B 3.23 0.82 0.14", "As -0.30 2.86 1.73", "As 0.11 0.01 -3.37", "B 2.72 -1.99 -1.58"]}, "in_the_perfect_crystal": {"nearest_atoms": "4 B at 2.03 Å", "ang_off_its_site": 0.0, "host_atoms_that_moved_over_0.3_bonds": 0, "Lowdin_charge_e": 0.62, "moment_added_to_the_cell_muB": 0.0, "charge_correction_eV": 0.1, "atoms": ["S 0.00 0.00 0.00", "B 1.91 0.68 0.00", "B 0.00 -2.03 0.00", "B -0.96 0.68 -1.66", "B -0.96 0.68 1.66", "As 2.91 -0.01 1.70", "As 0.98 -2.74 1.70", "As 2.91 -0.01 -1.70", "As 0.98 -2.74 -1.70", "As 1.93 2.76 0.00", "As -0.97 2.76 -1.68", "As -0.97 2.76 1.68", "As -2.93 -0.01 -1.68", "As -2.93 -0.01 1.68", "As -1.96 -2.74 0.00", "As 0.01 -0.01 3.38", "As 0.01 -0.01 -3.38"]}}, "notes_on_the_results": {"doubts": ["With the guest replaced by As again, with or without one displaced atom put back on its site, the dislocation relaxed up to 0.07 eV below the clean cell in r²SCAN. In every method such a fall is taken off the binding of each state whose core has changed in that way, which for the main one is 0.07 eV in r²SCAN, 0.07 eV in HSE06 and 0.07 eV in the dielectric-dependent r²SCAN hybrid. A state that is only about halfway there is unsure by the whole fall, and a level includes any difference between its two charges' falls.", "Atoms over two bonds from the defect moved by up to 1.0 Å, so the core has shifted or been rebuilt, and the value holds for one defect in each 14 Å of line."]}, "run_times": ["r²SCAN relaxation of the host alone in the dipole's cell, with a search for lower electronic states, in our DFT code (576 atoms): 20 s on one H100.", "a search of a defect's sites and shapes, with the learned potential PET-MAD, 2 runs (576 atoms): 202 to 342 s each on 16 vCPUs (AMD EPYC, AMD EPYC 9755).", "r²SCAN relaxation of the defect in the dipole's cell, with a search for lower electronic states, in our DFT code, 43 runs (576 atoms): 21 to 61 s each on one H100.", "relaxations with a learned potential, and not DFT, 8 runs (576 atoms): 3 to 11 s each on one shared H100.", "r²SCAN relaxation of the host after the guest has left, in the dipole's cell, with a search for lower electronic states, in our DFT code, 6 runs (576 atoms): 22 to 30 s each on one H100.", "HSE06 single point of the defect in the dipole's cell, with a search for lower electronic states, in our DFT code, 4 runs (576 atoms): 35 to 39 s each on one H100.", "HSE06 single point of the host alone in the dipole's cell, with a search for lower electronic states, in our DFT code (576 atoms): 34 s on one H100.", "HSE06 single point of the host after the guest has left, in the dipole's cell, with a search for lower electronic states, in our DFT code (576 atoms): 34 s on one H100.", "r²SCAN relaxation of carriers that the clean core traps, in the dipole's cell, with a search for lower electronic states, in our DFT code, 2 runs (576 atoms): 22 s each on one H100.", "HSE06 single point of carriers that the clean core traps, in the dipole's cell, with a search for lower electronic states, in our DFT code (576 atoms): 34 s on one H100.", "dielectric-dependent r²SCAN hybrid single point of the defect in the dipole's cell, with a search for lower electronic states, in our DFT code (576 atoms): 47 s on one H100.", "dielectric-dependent r²SCAN hybrid single point of the host alone in the dipole's cell, with a search for lower electronic states, in our DFT code (576 atoms): 42 s on one H100.", "dielectric-dependent r²SCAN hybrid single point of the host after the guest has left, in the dipole's cell, with a search for lower electronic states, in our DFT code (576 atoms): 42 s on one H100.", "r²SCAN relaxation of the host alone in the perfect supercell, with a search for lower electronic states, in our DFT code (576 atoms): 20 s on one H100.", "r²SCAN relaxation of the defect in the perfect supercell, with a search for lower electronic states, in our DFT code, 4 runs (576 atoms): 20 to 38 s each on one H100.", "HSE06 single point of the defect in the perfect supercell, with a search for lower electronic states, in our DFT code (576 atoms): 35 s on one H100.", "HSE06 single point of the host alone in the perfect supercell, with a search for lower electronic states, in our DFT code (576 atoms): 38 s on one H100.", "dielectric-dependent r²SCAN hybrid single point of the defect in the perfect supercell, with a search for lower electronic states, in our DFT code (576 atoms): 46 s on one H100.", "dielectric-dependent r²SCAN hybrid single point of the host alone in the perfect supercell, with a search for lower electronic states, in our DFT code (576 atoms): 47 s on one H100."]}